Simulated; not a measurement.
{"formula": "BaSb2F12", "space_group": "P-1", "property": "point defect", "of": {"defect": "interstitial H"}, "method": {"name": "HSE06 supercell at one k-point, with the atoms held where r²SCAN+rVV10 left them after a search in PBEsol, and corrected for its size", "program": "VASP 6.6.1, with our DFT code for the band gap and the permittivities, and pydefect 0.10.1 for the correction", "known_error": "Hydrogen's levels were 0.09 eV from measured ones on average in eight semiconductors, though in wide gaps it came out deep where a shallow state is also seen."}, "notes": ["Charges from +1 to −1 were calculated, in a supercell of 60 atoms whose images lie 9.8 Å apart. There, at one mean-value k-point, away from Γ, VASP relaxed eleven defect structures with PBEsol, and then, with r²SCAN+rVV10, the best at each charge that the defect held. A relaxation stops, often at its first step in the second functional, once it is predicted to gain under 4 meV more in the first or 8 meV in the second, and that gain is counted. One that runs out of steps may have up to 50 meV left. The size correction (after Kumagai and Oba) uses a static permittivity of 5.1 to 6.2 by axis.", "VASP then ran HSE06 on three of the defect's structures and on the perfect cell, with the atoms held. Those are the states that were stable in r²SCAN or might become so, and the hybrid hasn't tested any other charge. The valence-band top is the perfect cell's highest level, moved by r²SCAN's step from its k-point to the true top, and the gap of 7.4 eV is HSE06's by our DFT code. These values leave out spin–orbit coupling, which hardly changes the ground state's gap.", "Only its likeliest places were calculated, so a lower one may have been missed. Only the nearest neighbours are listed, so longer bonds may be left out.", "The remaining notes are on the crystal's structure and ground state.", "The gap of a halide in r²SCAN+rVV10 is typically 25 to 35% too narrow, by our tests."], "caution": "Some of these results are doubtful; see the notes after them.", "values": {"host_band_gap_eV": 7.38, "stable_charges": [1, -1], "further_charges_may_be_stable": true, "transition_levels": [{"charges": "+1/-1", "above_valence_band_eV": 5.35, "below_conduction_band_eV": 2.04}]}, "structure": {"cell": {"a": 4.916, "b": 4.924, "c": 8.864, "alpha": 101.96, "beta": 91.98, "gamma": 96.94}, "sites": [["Ba", "1a", 0, 0, 0], ["Sb", "2i", 0.4023, 0.3105, 0.7181], ["F", "2i", 0.1253, 0.4637, 0.8501], ["F", "2i", 0.1724, 0.9657, 0.7027], ["F", "2i", 0.2405, 0.4017, 0.547], ["F", "2i", 0.3116, 0.8524, 0.3812], ["F", "2i", 0.3781, 0.336, 0.2176], ["F", "2i", 0.4593, 0.7797, 0.092]], "relaxed_in": "r²SCAN+rVV10", "starting_structure": "a calculated one from the Materials Project"}, "ground_state": {"method": "r²SCAN+rVV10", "program": "our DFT code", "energy_above_hull_meV_per_atom": 0, "magnetic_order": "none"}, "notes_on_the_results": {"notes": ["As the Fermi level rises through the gap, the defect's charge goes from +1 to −1. (+1/−1) lies 5.35 eV above the valence-band top and 2.04 eV below the conduction-band bottom. It takes more than one electron at once, but there the charge 0 lies 0.00 eV higher, so near that a negative U isn't shown.", "Counting from the valence-band top, the study from r²SCAN+rVV10's energies, in the same gap, has (+1/0) at 5.28 eV; (0/−1) at 5.39 eV.", "At a charge of +1, it has 2 F at 1.16 to 1.18 Å. At a charge of −1, it has 1 F at 0.94 Å, and 2 F atoms have moved 0.8 to 0.9 Å off their sites.", "HSE06 often makes so wide a gap too narrow, by a few tenths of an eV or, in the widest, by over 2 eV, so levels may lie further from one edge or both than is given, and one just inside the true gap may be missed.", "The remaining notes are on the crystal's structure and ground state.", "The crystal's relaxation began in space group P1 with 15 atoms in the primitive cell, and ended within 0.03 Å of the higher symmetry of space group P-1."]}, "run_times": {"this_property": ["Our DFT code, r²SCAN single point (15 atoms, 48 k-points): 14 s on 4 vCPUs (AMD EPYC).", "Our DFT code, r²SCAN single point (15 atoms, 192 k-points): 14 s on 16 vCPUs (AMD EPYC).", "Our DFT code, r²SCAN single point with band energies, 2 runs (15 atoms): 9 s (96 k-points, bands at 4 k-points) and 17 s (48 k-points, bands at 184 k-points) on 16 vCPUs (AMD EPYC).", "Our DFT code, r²SCAN single point with band energies (15 atoms, 48 k-points, bands at 37 k-points): 22 s on 4 vCPUs (AMD EPYC).", "Our DFT code, HSE06 single point with band energies (15 atoms, 24 k-points, bands at 3 k-points): 69 s on 16 vCPUs (AMD EPYC).", "Our DFT code, r²SCAN DFPT Γ-point phonons, permittivity and Born charges with their ground state (15 atoms, 48 k-points, further k-points of its own for the field's response): 32 s on 16 vCPUs (AMD EPYC).", "pydefect, finite-size charge corrections, 13 runs: 2 to 3 s each on 4 vCPUs (AMD EPYC), summing to 29 s.", "Its runs, timed or not, include those on the perfect crystal, and the semilocal search for the defect's structures."]}}